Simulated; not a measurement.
{"formula": "Sc4Ni2Zn5", "space_group": "P2/m", "property": "orbital make-up of the electronic states", "method": {"name": "r²SCAN, with Löwdin's projections of the states", "program": "our DFT code", "known_error": "In our tests on 61 crystals, our DFT code and VASP agreed within 0.05 eV on a centre and 1 point on a share nine times in ten, but another choice of orbitals often changes a share by 10 to 60% of itself, and typically moves a centre by 0.1 eV, or by 0.3 for an early metal's d and 0.7 for a metal's p."}, "notes": ["Our DFT code projects the states on free atoms' orbitals, made orthogonal by Löwdin's method, and our own script averages over energy, so counts and shares are approximate.", "A shell's centre is the mean energy of the middle 80% of its filled states, over all its element's atoms, and its marks are the means around their 10% and 90% points. Its count includes its share of the bonds, so a formally empty shell has one too.", "In our tests against measurement (in arXiv:1505.05245 and arXiv:2007.11150), r²SCAN put the d states of Zn and Cd 1.6 to 3.2 eV too high.", "Energies are from the Fermi level, and states are counted down to −12 eV, or −17 for Sc 3d and Zn 3d. A shell may have gaps between its marks, so its centre is a mean and needn't be a level. Weight in a distant band can pull a mark far out, and the centre too.", "Densities of states are of both spins, and are converged to about 5%, except beside narrow peaks and in dips. Those at the Fermi level are averaged over about 0.1 eV, so beside a steep edge they take in its tail.", "The rest of the states lies in shells that aren't named, such as most elements' outer s, or in no orbital, as between the atoms. Most metals' empty p shells aren't projected on, so their neighbours' counts and shares take in part of that weight.", "The d shell of Sc is wide enough to take in part of the neighbours' states, so its weight in the filled states and at the Fermi level can be too high."], "values": {"filled_shells": {"Sc 3d": {"electrons_per_atom": 2.1, "centre_eV": -1.81, "lower_mark_eV": -4.5, "upper_mark_eV": -0.2}, "Ni 3d": {"electrons_per_atom": 8.9, "centre_eV": -2.18, "lower_mark_eV": -3.0, "upper_mark_eV": -1.3}, "Zn 3d": {"electrons_per_atom": 10.0, "centre_eV": -7.32, "lower_mark_eV": -7.7, "upper_mark_eV": -7.0}}, "states_at_the_fermi_level_per_eV_per_atom": 0.57, "mean_states_per_eV_per_atom_in_ranges_from_the_fermi_level": {"−1.5 to 0 eV": 0.59, "−0.3 to 0 eV": 0.6, "0 to 0.3 eV": 0.58, "0 to 1.5 eV": 0.72}, "shares_at_the_fermi_level_percent": {"Sc 3d": 54, "Ni 3d": 8, "Zn 3d": 1, "the rest": 36}, "states_at_the_fermi_level_per_eV_per_atom_of_its_element": {"Sc 3d": 0.86, "Ni 3d": 0.27, "Zn 3d": 0.009}}, "structure": {"cell": {"a": 6.708, "b": 3.167, "c": 8.785, "beta": 93.28}, "sites": [["Sc", "2m", 0.2573, 0, 0.5477], ["Sc", "2m", 0.3391, 0, 0.1376], ["Ni", "2n", 0.4391, 0.5, 0.3601], ["Zn", "1b", 0, 0.5, 0], ["Zn", "2n", 0.0601, 0.5, 0.3006], ["Zn", "2n", 0.296, 0.5, 0.8374]], "relaxed_in": "r²SCAN", "starting_structure": "a guess, made by putting other elements into a known structure and scaling its cell"}, "ground_state": {"method": "r²SCAN", "program": "our DFT code", "energy_above_hull_meV_per_atom": 77, "magnetic_order": "none"}, "notes_on_the_results": {"notes": ["Within 1.5 eV of the Fermi level the density of states, per eV and atom and averaged over about 0.1 eV, is highest (0.91) at +1.35 eV. Within 1.5 eV of the Fermi level it is lowest (0.46) at −1.40 eV."]}, "run_times": {"this_property": ["Our DFT code, r²SCAN single point with density of states (11 atoms, 264 k-points, 1,680-point k-mesh for the density of states): 42 s on 16 vCPUs (AMD EPYC)."]}}